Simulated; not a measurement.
{"material": "amorphous Si₅₃Al₄₀Zr₇ oxide", "family": "silicate glasses and oxynitrides", "design": {"base": "Si", "second": "Al", "second_percent": 40, "third": "Zr", "third_percent": 7, "fourth": null, "fourth_percent": 0, "nitrogen": 0}, "nominal_atomic_percent": {"Al": 14.29, "O": 64.29, "Si": 18.93, "Zr": 2.5}, "method": "One cell of this glass, which learned potentials quenched from the melt and DFT then relaxed. One cell's values scatter about the glass's. Springs kept the hot anions from pairing. So fast a quench leaves more disorder than a real glass has, and the composition may really crystallise or unmix. VASP then calculated the cells in r²SCAN+rVV10 at one k-point, without spin. A cell counts as relaxed if no force is over 0.15 eV/Å. A learned potential proposes how the ions follow a strain or a field, and directions in which it slides are pinned. That can leave one cell's modulus a fifth too high. The moduli are Voigt's averages, an upper bound. Neighbours are counted within 1.32 times the cation's usual distance to its three nearest anions, and their means are over the cations. The mean bond length averages each kind of bond's median. The formation energy is from the elements' crystals and molecules, whose runs had their own cutoff and k-meshes, with no correction. The electrons' responses are plain r²SCAN's. The spectrum is of independent electrons on a finer mesh, with the empty bands raised by HSE06's shift. Tauc's line is fitted where α is 30,000 to 200,000 per cm, and no gap is given where it ends well below the cells' lowest transitions. The index is at 633 nm, from ε∞ in a finite field, with that spectrum's dispersion.", "check_against_measurements": {"summary": "Against measurements on dense films and bulk glasses of oxides and oxynitrides, this method's mean error, and its root-mean-square error in a change, were: density 1% low and 5% (45 cases); Young's modulus 18% low and 21% (29 cases); index 1% high and 3% (34 cases); dielectric constant κ 3% low and 37% (76 cases); Tauc gap 13% low and 23% (31 cases, and 1 with no value). Over amorphous materials of all sorts, they were 1% high and 2% for 50 bond lengths, and 1% high and 13% for 53 coordination numbers. No formation energy or thermal conductivity was compared.", "properties": {"density": {"bar": "met", "least_change_taken_as_resolved": "12%"}, "Young's modulus": {"bar": "missed, with an error in a change of 21% (23% among films), against a bar of 11% and 64% for predicting no change", "least_change_taken_as_resolved": "26%"}, "refractive index": {"bar": "missed, with an error in a change of 4.1% among films, against a bar of 3.5% and 19% for predicting no change", "least_change_taken_as_resolved": "7%"}, "dielectric constant κ": {"bar": "missed, with an error in a change of 37% (45% among films), against a bar of 15% and 90% for predicting no change", "least_change_taken_as_resolved": "57%"}, "Tauc gap": {"bar": "missed, with an error in a change of 23%, against a bar of 9% and 39% for predicting no change", "least_change_taken_as_resolved": "26%"}, "mean bond length": {"bar": "missed, with an error in a change of 2.7% among films, against a bar of 2% and 22% for predicting no change", "least_change_taken_as_resolved": "4%"}, "mean coordination number": {"bar": "missed, with an error in a change of 13% (15% among films), against a bar of 10% and 69% for predicting no change", "least_change_taken_as_resolved": "17%"}}}, "atoms_in_the_cell": {"Al": 14, "O": 65, "Si": 19, "Zr": 3}, "density_g_per_cm3": 2.751, "youngs_modulus_gpa": 96.008, "mean_coordination": 4.389, "mean_bond_length_angstrom": 1.768, "formation_energy_ev_per_atom": -3.067, "static_dielectric_constant": 5.563, "refractive_index": 1.583, "tauc_gap_ev": 5.913, "bulk_modulus_gpa": 66.118, "shear_modulus_gpa": 38.159, "electronic_dielectric_constant": 2.471, "hse06_gap_between_levels_at_gamma_ev": 5.755, "failures": [], "structure_from_the_learned_potential": {"cubic_cell_side_angstrom": 11.099, "positions_angstrom": {"Al": [[4.237, 2.366, 8.326], [11.062, 4.107, 5.653], [1.638, 5.904, 3.846], [3.086, 6.883, 0.899], [0.461, 10.758, 9.431], [6.521, 9.007, 8.254], [0.47, 1.372, 5.064], [3.41, 9.332, 10.524], [1.098, 7.704, 10.055], [9.133, 10.475, 4.183], [7.3, 3.24, 2.337], [8.086, 6.285, 9.136], [10.462, 9.766, 6.33], [0.083, 6.04, 1.427]], "O": [[7.224, 5.552, 7.873], [8.126, 8.185, 8.701], [8.705, 9.535, 0.773], [3.477, 10.932, 11.049], [1.733, 1.966, 0.429], [4.451, 1.099, 7.068], [9.675, 5.647, 9.054], [3.691, 10.139, 5.46], [1.073, 6.374, 8.823], [1.786, 9.104, 3.727], [1.177, 9.472, 6.21], [2.703, 3.056, 7.863], [4.478, 1.467, 4.369], [0.644, 2.561, 6.357], [0.032, 2.048, 3.402], [8.582, 1.401, 4.053], [1.696, 9.415, 9.766], [5.504, 4.908, 6.046], [10.296, 9.043, 4.322], [7.396, 6.38, 10.686], [9.449, 3.488, 5.499], [5.344, 5.262, 3.456], [7.671, 1.634, 6.392], [4.74, 6.031, 8.411], [0.873, 4.403, 4.231], [1.298, 6.979, 0.546], [2.029, 6.711, 5.298], [7.732, 7.34, 2.03], [10.355, 0.198, 5.392], [4.244, 5.541, 0.942], [7.231, 6.461, 4.772], [6.091, 10.852, 5.47], [3.703, 1.791, 1.723], [6.112, 8.322, 6.706], [1.85, 0.497, 4.627], [4.641, 10.736, 2.633], [3.707, 8.597, 1.171], [10.3, 8.076, 7.11], [0.012, 9.139, 1.775], [0.294, 3.654, 8.731], [0.322, 6.919, 3.061], [5.525, 3.501, 8.212], [6.206, 1.916, 2.366], [8.375, 10.023, 5.835], [4.052, 2.086, 10.048], [7.221, 4.779, 1.666], [0.099, 5.41, 6.807], [9.788, 0.098, 2.409], [3.246, 3.908, 2.986], [7.81, 9.568, 3.315], [5.014, 8.719, 9.234], [10.495, 8.191, 9.885], [5.202, 8.369, 3.506], [10.732, 11.005, 10.951], [8.938, 2.725, 1.879], [9.575, 5.891, 1.0], [7.18, 3.631, 4.335], [1.011, 1.051, 8.564], [3.039, 7.892, 7.637], [3.174, 7.44, 10.168], [10.226, 10.185, 8.223], [0.89, 4.518, 1.522], [6.174, 9.277, 1.196], [7.012, 10.665, 8.026], [2.936, 6.415, 2.751]], "Si": [[6.335, 5.127, 4.703], [9.717, 8.626, 8.573], [0.33, 8.559, 3.251], [4.071, 7.417, 8.752], [7.301, 0.037, 6.537], [7.979, 6.04, 1.037], [7.62, 8.913, 1.792], [5.76, 4.961, 7.675], [4.064, 5.201, 2.504], [1.228, 2.527, 7.983], [11.048, 5.202, 8.445], [8.201, 2.585, 5.198], [4.573, 0.424, 5.641], [9.656, 1.693, 2.8], [2.155, 10.067, 5.003], [4.82, 1.237, 2.785], [4.868, 9.227, 2.171], [3.249, 1.404, 0.128], [10.135, 10.211, 1.06]], "Zr": [[1.69, 2.955, 2.196], [6.66, 8.376, 4.872], [1.305, 7.366, 6.879]]}}, "structure_relaxed_by_dft": {"cubic_cell_side_angstrom": 11.033, "positions_angstrom": {"Al": [[4.212, 2.391, 8.315], [10.94, 4.082, 5.6], [1.767, 5.681, 3.75], [3.083, 6.876, 0.857], [0.487, 10.695, 9.352], [6.518, 8.952, 8.261], [0.457, 1.352, 5.022], [3.455, 9.356, 10.431], [1.177, 7.673, 9.959], [9.1, 10.354, 4.153], [7.219, 3.182, 2.277], [8.068, 6.225, 9.047], [10.424, 9.652, 6.264], [0.052, 6.069, 1.407]], "O": [[7.269, 5.479, 7.745], [8.118, 8.112, 8.665], [8.658, 9.37, 0.768], [3.502, 10.945, 0.012], [1.623, 1.9, 0.522], [4.472, 1.07, 7.128], [9.662, 5.608, 9.067], [3.698, 10.096, 5.483], [1.122, 6.334, 8.733], [1.844, 9.036, 3.705], [1.203, 9.382, 6.163], [2.719, 3.075, 7.725], [4.476, 1.523, 4.433], [0.619, 2.548, 6.304], [11.014, 1.978, 3.36], [8.5, 1.339, 4.02], [1.754, 9.404, 9.684], [5.452, 4.846, 6.003], [10.281, 8.933, 4.312], [7.289, 6.31, 10.553], [9.349, 3.449, 5.474], [5.324, 5.143, 3.392], [7.636, 1.599, 6.378], [4.819, 6.024, 8.387], [0.718, 4.32, 4.123], [1.305, 6.95, 0.521], [2.103, 6.464, 5.25], [7.39, 7.298, 1.947], [10.303, 0.159, 5.344], [4.166, 5.449, 0.888], [7.171, 6.411, 4.718], [6.081, 10.772, 5.463], [3.627, 1.975, 1.793], [6.078, 8.257, 6.727], [1.861, 0.511, 4.594], [4.383, 10.739, 2.676], [3.725, 8.583, 1.102], [10.264, 7.979, 7.054], [0.054, 9.041, 1.768], [0.342, 3.623, 8.702], [0.41, 6.82, 3.055], [5.543, 3.475, 8.208], [6.131, 1.855, 2.351], [8.347, 9.906, 5.819], [3.903, 2.205, 10.031], [7.167, 4.711, 1.6], [0.073, 5.359, 6.765], [9.704, 0.023, 2.381], [2.991, 4.165, 3.128], [7.778, 9.447, 3.327], [4.976, 8.726, 9.207], [10.507, 8.153, 9.822], [5.144, 8.392, 3.494], [10.658, 10.894, 10.861], [8.837, 2.635, 1.813], [9.446, 6.04, 1.059], [7.121, 3.572, 4.28], [1.07, 1.042, 8.491], [3.069, 7.826, 7.536], [3.162, 7.397, 10.073], [10.199, 10.113, 8.141], [0.802, 4.509, 1.422], [6.113, 9.482, 1.254], [7.032, 10.592, 8.031], [3.002, 6.537, 2.702]], "Si": [[6.294, 5.061, 4.663], [9.707, 8.553, 8.514], [0.396, 8.451, 3.241], [4.08, 7.385, 8.682], [7.3, 0.002, 6.532], [7.841, 6.027, 0.997], [7.505, 8.879, 1.786], [5.78, 4.919, 7.622], [4.034, 5.243, 2.473], [1.254, 2.519, 7.9], [11.014, 5.166, 8.408], [8.124, 2.53, 5.158], [4.577, 0.44, 5.678], [9.55, 1.615, 2.749], [2.18, 10.013, 4.975], [4.715, 1.282, 2.829], [4.777, 9.269, 2.179], [3.173, 1.468, 0.192], [10.085, 10.071, 1.033]], "Zr": [[1.563, 2.993, 2.226], [6.592, 8.326, 4.874], [1.352, 7.251, 6.76]]}}, "run_times": ["melt and quench on the learned potential PET-MAD-S 1.6 (with VASP's single points, to correct its pressure), 6 runs (98 to 101 atoms): 3,912 to 7,544 s each on 4 vCPUs (AMD EPYC, Intel Xeon).", "r²SCAN+rVV10 relaxation in VASP, 6 runs (98 to 101 atoms): 242 to 711 s each on 16 vCPUs (AMD EPYC, Intel Xeon).", "r²SCAN response to a field in VASP, 4 runs (98 to 101 atoms): 1,138 to 1,677 s each on 16 vCPUs (AMD EPYC).", "r²SCAN+rVV10 force constants in VASP, 4 runs (98 to 101 atoms): 432 to 666 s each on 16 vCPUs (AMD EPYC, Intel Xeon).", "r²SCAN+rVV10 elastic constants in VASP, 6 runs (98 to 101 atoms): 677 to 1,102 s each on 16 vCPUs (AMD EPYC, Intel Xeon).", "HSE06 levels in VASP, 4 runs (98 to 101 atoms): 139 to 160 s each on 16 vCPUs (AMD EPYC).", "r²SCAN optical spectrum in VASP, 4 runs (98 to 101 atoms): 540 to 703 s each on 16 vCPUs (AMD EPYC).", "r²SCAN response to a field in VASP (again, by damped steps, as the Born charges had missed their sum rule) (98 atoms): 1,659 s on 16 vCPUs (AMD EPYC)."]}